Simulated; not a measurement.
{"formula": "Cs2LiPO4", "space_group": "Cmc2_1", "property": "effective masses", "method": {"name": "r²SCAN without spin–orbit coupling or phonons, as the bare bands' conductivity masses, averaged over each edge's carriers at 300 K", "program": "The DFT code and BoltzTraP2 26.3.1", "known_error": "We have no test on bands as narrow as its holes', whose masses depend strongly on the functional, and whose real carriers often hop as small polarons, while in our tests the electrons' masses of 12 semiconductors were 8% off HSE06's."}, "notes": ["A carrier's mass is the harmonic mean over directions.", "The distance to the next band is the least at one k-point, among the states within 0.1 eV of the edge.", "Values are capped at 50 mₑ. A heavier mass is only rough, and the interpolation's noise can make it far too light.", "Coordinates of k are in the reciprocal axes of the conventional cell.", "The remaining notes are on the crystal's structure and ground state.", "The gap in r²SCAN is typically 20 to 30% too narrow, by our tests."], "values": {"electron_mass_mₑ": 0.45, "electron_masses_by_direction_mₑ": {"along b": 0.4, "along c": 0.46, "along a": 0.51}, "electron_density_of_states_mass_mₑ": 0.45, "effective_density_of_conduction_states_at_300_K_per_cm3": 7.5e+18, "conduction_bottom_at": "Γ", "distance_to_the_next_conduction_band_eV": 0.74, "hole_mass_mₑ": 6.9, "hole_masses_by_direction_mₑ": {"along a": 2.7, "along c": 16, "along b": "over 50"}, "hole_density_of_states_mass_mₑ": 12, "effective_density_of_valence_states_at_300_K_per_cm3": 1.1e+21, "valence_top_at": "zone-boundary point k = (0, 1, 0)", "distance_to_the_next_valence_band_eV": 0.0}, "structure": {"cell": {"a": 5.831, "b": 12.094, "c": 8.043}, "sites": [["Cs", "4a", 0, 0.0746, 0], ["Cs", "4a", 0, 0.3962, 0.1411], ["Li", "4a", 0, 0.209, 0.4114], ["P", "4a", 0, 0.2957, 0.697], ["O", "4a", 0, 0.1705, 0.6522], ["O", "4a", 0, 0.358, 0.5282], ["O", "8b", 0.2177, 0.3253, 0.7976]], "relaxed_in": "r²SCAN", "starting_structure": "a calculated one from the Open Quantum Materials Database"}, "ground_state": {"method": "r²SCAN", "program": "dft", "energy_above_hull_meV_per_atom": 0, "magnetic_order": "none"}, "notes_on_the_results": {"notes": ["The valence band comes within 0.02 eV of its top at Γ too.", "Holes, whose edge lies at the zone-boundary point k = (0, 1, 0): 2.69 mₑ along a, 16.4 along c and 460 along b, with a harmonic mean of 6.90. Their band comes within 0.02 eV of that edge at Γ, where the gap counts as direct. Their density-of-states mass, with all bands and valleys, is 12.1 mₑ. At the edge's own wavevector, the next band lies 0.09 eV lower. Among the states within 0.1 eV of the edge, that vertical distance falls to zero."]}, "run_times": {"this_property": ["r²SCAN single point with band energies, 5 runs (16 atoms, 45 k-points): from 9 s (bands at 45 k-points) to 28 s (bands at 320 k-points) on 16 vCPUs (AMD EPYC), summing to 96 s.", "r²SCAN single point with band energies, 2 runs (16 atoms, 45 k-points): 12 s (bands at 1 k-point) and 21 s (bands at 31 k-points) on 4 vCPUs (AMD EPYC).", "BoltzTraP2, band interpolation and Boltzmann transport (16 atoms, 7 bands, 356 irreducible k-points): 12 s on 4 vCPUs (Intel Xeon).", "Together these used 29 vCPU-minutes."]}}